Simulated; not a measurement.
{"formula": "Cu7Au3Ga4", "space_group": "C2/m", "property": "Mössbauer parameters", "of": {"nucleus": "197Au"}, "method": {"name": "r²SCAN", "program": "dft", "known_error": "Those of linear gold(I) were 11 to 38% too small, and those of square-planar gold(III) up to 1.9 mm/s off, most of all where the measured one is near zero."}, "notes": ["Spin–orbit coupling is left out, which can move the gradients at and beside Au. In our tests it moved some heavy elements' by next to nothing, and Bi's in Bi₂Se₃ by over half.", "Where the asymmetry is near 1, the signs and Vzz's axis say little."], "values": {"sites": {"Au1": {"isomer_shift_mm_per_s": null, "quadrupole_splitting_mm_per_s": -1.11, "Vzz_1e21_V_per_m2": -10.1, "asymmetry": 0.41, "Vzz_axis": "at 42° to its shortest bond (to Ga)"}, "Au2": {"isomer_shift_mm_per_s": null, "quadrupole_splitting_mm_per_s": 0.88, "Vzz_1e21_V_per_m2": 7.24, "asymmetry": 0.98}}}, "structure": {"cell": {"a": 12.295, "b": 4.071, "c": 9.821, "beta": 127.1}, "sites": [["Cu", "2a", 0, 0, 0], ["Cu", "4i", 0.1819, 0, 0.9234], ["Cu", "4i", 0.3412, 0, 0.5068], ["Cu", "4i", 0.4418, 0, 0.0877], ["Au", "2c", 0, 0, 0.5], ["Au", "4i", 0.2927, 0, 0.7416], ["Ga", "4i", 0.0754, 0, 0.2945], ["Ga", "4i", 0.3509, 0, 0.2558]], "relaxed_in": "r²SCAN", "starting_structure": "a calculated one from the Alexandria database"}, "ground_state": {"method": "r²SCAN", "program": "dft", "energy_above_hull_meV_per_atom": 58, "magnetic_order": "none"}, "notes_on_the_results": {"notes": ["The parameters are for atoms at rest. Velocities are for the γ ray of 77.3 keV. The splitting has the sign of eQVzz, for the ground level's tabulated quadrupole moment Q of +547 mb (Stone, IAEA, INDC(NDS)-0833, 2021). A site's number counts its element's sites in the structure's order.", "At Au1 the isomer shift comes out as +1.65 mm/s.", "At Au2 the isomer shift comes out as +1.64 mm/s.", "At Au2 the asymmetry is so near 1 that the quadrupole splitting and Vzz have no sign.", "By Löwdin's projections in the DFT code, Au1's d orbitals hold 9.62 electrons, and dxy + dx²−y² − (dxz + dyz)/2 − dz² is 0.00, with z along the axis of Vzz; Au2's d orbitals hold 9.65 electrons, and dxy + dx²−y² − (dxz + dyz)/2 − dz² is +0.03, with z along the axis of Vzz. These counts move charge from anions to cations, so they compare only between sites with like neighbours, and to about 0.03 electron. A positive imbalance makes Vzz more positive, but uneven p orbitals, which aren't counted, often outweigh it.", "The isomer shift is against a source in Pt, from the density at the nucleus by a straight line that is fitted to the measured shifts of 12 sites. It misses those by nearly a fifth of their range, so the shift isn't given as a value."]}, "run_times": {"this_property": ["r²SCAN single point with electric field gradients (14 atoms, 960 k-points): 29 s on 16 vCPUs (Intel Xeon).", "r²SCAN single point with electric field gradients on a coarser k-mesh as a check (14 atoms, 450 k-points): 51 s on 4 vCPUs (Intel Xeon).", "r²SCAN single point (14 atoms, 450 k-points): 78 s on 16 vCPUs (Intel Xeon).", "Together these used 32 vCPU-minutes."]}}